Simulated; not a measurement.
{"formula": "C13H13AgN6O4", "space_group": "P-1", "property": "relaxed structure and formation energy", "method": {"name": "r²SCAN+rVV10", "program": "dft", "known_error": "On molecular and organic crystals with hydrogen in our tests, none with a Hubbard U, it put 14 formation energies 0.1 eV per atom below their measured enthalpies, and made volumes 5% too small, on average. Its competing phases and elements may have used any of our builds. Put on one zero, their energies agreed within 0.13 meV per atom in nine of ten, but about one magnetic run in fifty ended in another state."}, "notes": ["The hull is built from a list of measured and predicted phases of these elements, in the same method. Most of those were relaxed by a learned potential and then loosely by DFT, which in a few left the potential's cell as it was.", "In our tests the cohesive energies of 22 transition metals missed by 0.4 eV per atom on average, and a compound carries its elements' errors in proportion.", "The formation energy leaves out zero-point energy, which matters with so much hydrogen, and in our tests those of compounds rich in N–H bonds lay 0.06 to 0.19 eV per atom below their measured enthalpies.", "The cohesive energy is relative to free atoms, and not to free molecules.", "An organic compound can lie far above the hull and still keep, since its bonds change only over high barriers.", "The groups are judged by their atoms' distances, and leave out bonds to metals.", "A label such as C1 counts that element's sites, in the structure's order.", "The formation energy is relative to fcc Ag, graphite, O₂ molecules, N₂ molecules and H₂ molecules.", "Our list of phases has no other structure of this formula, so none was compared.", "r²SCAN+rVV10 puts Cu's and Ag's filled d levels too high, so such a compound's gap is typically 0.6 to 1.1 eV too narrow, and can close."], "structure": {"cell": {"a": 7.068, "b": 7.859, "c": 13.553, "alpha": 80.67, "beta": 78.21, "gamma": 72.59}, "sites": [["Ag", "2i", 0.0148, 0.477, 0.3973], ["C", "2i", 0.0642, 0.8416, 0.8757], ["C", "2i", 0.0889, 0.1293, 0.1929], ["C", "2i", 0.0954, 0.9368, 0.6325], ["C", "2i", 0.1034, 0.0938, 0.5708], ["C", "2i", 0.1202, 0.8318, 0.2996], ["C", "2i", 0.117, 0.6764, 0.9337], ["C", "2i", 0.151, 0.9754, 0.8834], ["C", "2i", 0.2399, 0.0825, 0.4774], ["C", "2i", 0.2538, 0.6458, -0.0006], ["C", "2i", 0.2899, 0.9437, 0.9482], ["C", "2i", 0.3267, 0.7627, 0.5291], ["C", "2i", 0.3418, 0.7789, 0.0066], ["C", "2i", 0.4284, 0.3286, 0.2641], ["O", "2i", 0.1002, 0.4234, 0.7707], ["O", "2i", 0.3426, 0.3462, 0.645], ["O", "2i", 0.4034, 0.1703, 0.3272], ["O", "2i", 0.4045, 0.2946, 0.7996], ["N", "2i", 0.0322, 0.7626, 0.386], ["N", "2i", 0.0486, 0.0131, 0.2852], ["N", "2i", 0.2011, 0.7671, 0.6141], ["N", "2i", 0.2555, 0.221, 0.4126], ["N", "2i", 0.2834, 0.3545, 0.7396], ["N", "2i", 0.3522, 0.9077, 0.4637], ["H", "2i", 0.0852, 0.2578, 0.2149], ["H", "2i", 0.0556, 0.57, 0.9246], ["H", "2i", 0.1099, 0.106, 0.8402], ["H", "2i", 0.2414, 0.0674, 0.1557], ["H", "2i", 0.2385, 0.7574, 0.246], ["H", "2i", 0.2892, 0.4025, 0.2349], ["H", "2i", 0.2951, 0.5163, 0.0436], ["H", "2i", 0.3557, 0.0498, 0.9526], ["H", "2i", 0.4214, 0.6357, 0.5048], ["H", "2i", 0.4512, 0.7527, 0.0567], ["H", "2i", 0.4546, 0.88, 0.3993], ["H", "2i", 0.472, 0.4148, 0.3057], ["H", "2i", 0.4523, 0.7174, 0.7982]], "relaxed_in": "r²SCAN+rVV10", "before_relaxation": {"source": "a measured one from the Crystallography Open Database", "space_group": "P-1", "cell": {"a": 7.233, "b": 7.999, "c": 13.75, "alpha": 79.32, "beta": 78.74, "gamma": 71.1}, "sites": [["Ag", "2i", 0.005, 0.4782, 0.3964], ["C", "2i", 0.074, 0.8452, 0.8745], ["C", "2i", 0.0758, 0.1216, 0.1958], ["C", "2i", 0.1031, 0.9428, 0.6309], ["C", "2i", 0.1081, 0.0932, 0.5678], ["C", "2i", 0.1109, 0.8281, 0.3058], ["C", "2i", 0.1279, 0.68, 0.9333], ["C", "2i", 0.1527, 0.9768, 0.8835], ["C", "2i", 0.2368, 0.0848, 0.4752], ["C", "2i", 0.257, 0.6498, 0], ["C", "2i", 0.2853, 0.9449, 0.95], ["C", "2i", 0.3313, 0.7674, 0.5314], ["C", "2i", 0.3385, 0.781, 0.0095], ["C", "2i", 0.4125, 0.3222, 0.2594], ["O", "2i", 0.1217, 0.4144, 0.7699], ["O", "2i", 0.3426, 0.3479, 0.6404], ["O", "2i", 0.3896, 0.1682, 0.3241], ["O", "2i", 0.4277, 0.2844, 0.7894], ["N", "2i", 0.03, 0.7583, 0.3924], ["N", "2i", 0.0362, 0.0068, 0.2883], ["N", "2i", 0.2126, 0.7693, 0.6159], ["N", "2i", 0.2456, 0.2228, 0.4076], ["N", "2i", 0.2977, 0.3493, 0.7346], ["N", "2i", 0.3507, 0.9104, 0.4642], ["H", "2i", 0.0743, 0.2349, 0.2122], ["H", "2i", 0.0763, 0.5906, 0.9273], ["H", "2i", 0.1165, 0.0873, 0.8446], ["H", "2i", 0.2068, 0.0666, 0.162], ["H", "2i", 0.2089, 0.7606, 0.2618], ["H", "2i", 0.2883, 0.3913, 0.2379], ["H", "2i", 0.2909, 0.5399, 0.0396], ["H", "2i", 0.3391, 0.0336, 0.9548], ["H", "2i", 0.4113, 0.6561, 0.5154], ["H", "2i", 0.4266, 0.7592, 0.0547], ["H", "2i", 0.4383, 0.8921, 0.412], ["H", "2i", 0.4564, 0.3925, 0.2943], ["H", "2i", 0.4915, 0.7128, 0.7978]]}}, "values": {"formation_energy_eV_per_atom": -0.079, "energy_above_hull_meV_per_atom": 372, "cohesive_energy_eV_per_atom": 4.78, "band_gap_eV": 2.9, "gap_is_direct": false, "least_direct_gap_eV": 2.91, "density_g_per_cm3": 2.02, "volume_Å3_per_atom": 9.45, "magnetic_order": "none", "covalent_groups_of_non_metals_per_formula_unit": {"C13H13N5O": 1, "NO3": 1}, "dimensions_of_bonding": 0, "is_polar": false, "nearest_neighbours_Å": {"N–H": 1.02, "C–H": 1.08, "O–N": 1.24, "C–N": 1.3, "C–C": 1.38, "Ag–N": 2.22}, "neighbours": {"Ag": "3 N (1 at 2.22, 1 at 2.26 and 1 at 2.82 Å), 2 O at 2.50 and 2.62 Å and 1 Ag at 2.82 Å [1 more N at 2.96 Å]", "C1": "3 C (2 at 1.39 and 1 at 1.51 Å)", "C2": "2 H at 1.09 Å (108° apart), 1 N at 1.45 Å and 1 C at 1.51 Å (N–C–C 112°)", "C3 and C8": "2 N at 1.30 to 1.39 Å and 1 C at 1.38 to 1.42 Å", "C4": "1 N at 1.37 Å and 2 C at 1.38 and 1.42 Å", "C5 and C11": "1 H at 1.08 Å and 2 N at 1.30 to 1.36 Å (N–C–N 112 to 126°)", "C6, C7, C9, C10 and C12": "1 H at 1.08 Å and 2 C at 1.39 Å (C–C–C 119 to 120°)", "C13": "3 H (2 at 1.09 and 1 at 1.10 Å) and 1 O at 1.43 Å", "O1 and O2": "1 N at 1.26 to 1.27 Å and 1 Ag at 2.50 to 2.62 Å (N–O–Ag 92 to 99°)", "O3": "1 N at 1.41 Å and 1 C at 1.43 Å (N–O–C 109°)", "O4": "1 N at 1.24 Å", "N1": "2 C at 1.32 and 1.37 Å (105° apart) and 1 Ag at 2.26 Å", "N2": "3 C (1 at 1.36, 1 at 1.37 and 1 at 1.45 Å)", "N3": "2 C at 1.30 and 1.35 Å (112° apart) and 1 Ag at 2.82 Å", "N4": "1 C at 1.30 Å, 1 O at 1.41 Å (C–N–O 111°) and 1 Ag at 2.22 Å", "N5": "3 O (1 at 1.24, 1 at 1.26 and 1 at 1.27 Å)", "N6": "1 H at 1.02 Å and 2 C at 1.36 and 1.39 Å (C–N–C 124°)", "H1, H2, H3, H4, H5, H6, H7, H8, H9, H10, H12 and H13": "1 C at 1.08 to 1.10 Å", "H11": "1 N at 1.02 Å, facing 1 O at 2.01 Å (N–H···O 133°)"}, "shortest_distances_of_other_pairs_Å": {"Ag–C": 3.11}, "lowest_mixture_of_other_formulas": [{"formula": "NH4CH2O2N", "space_group": "Ibam", "share_of_atoms": 0.595, "formation_energy_eV_per_atom": -0.731, "structure_is_from": "the Materials Project"}, {"formula": "C", "share_of_atoms": 0.284}, {"formula": "C3H6N6", "space_group": "P2_1/c", "share_of_atoms": 0.068, "formation_energy_eV_per_atom": -0.23}, {"formula": "N2", "space_group": "P4_2/mnm", "share_of_atoms": 0.027, "formation_energy_eV_per_atom": -0.047, "structure_is_from": "the Materials Project"}, {"formula": "Ag", "share_of_atoms": 0.027}], "energy_above_that_mixture_meV_per_atom": 372}, "measured": ["Measured at 100 K: a = 7.233 Å, b = 7.999 Å, c = 13.750 Å, α = 79.32°, β = 78.74° and γ = 71.10° (Khanna and Verma, Crystal Growth & Design, 2012; COD 4506204). The relaxed volume is 4.5% smaller. In the measured cell, the relaxed fractional coordinates put every atom but H within 0.21 Å of its measured place, and every H within 0.32 Å. A measured place of H is often rough, above all where it was found with X-rays, which hardly see H and put it too near the atom that it is bonded to. One C atom's nearest C in the measured crystal lies at 1.35 Å, and in the relaxed one those two lie 1.38 Å apart. Either the calculation or the measurement may be at fault, since published coordinates are often much less sure than the cell."], "notes_on_the_results": {"notes": ["DFT reaches this structure both by itself and after a learned potential has taken the relaxation's first steps. No distortion of lower symmetry was looked for, except any that an order of spins or orbitals brings, so the crystal may be unstable against one.", "The strongest bonds, judged by their lengths, form separate Ag₂C₂₆O₈N₁₂H₂₆ groups, and the shortest contact between those is O–H at 2.01 Å. Between atoms other than H it is O–N at 2.81 Å.", "No moments survive from a start with parallel spins.", "The band gap is indirect, from a point near k = (0.21, 0.47, 0.23) to the zone-boundary point k = (0.5, 0.5, 0). The least direct gap lies at the zone-boundary point k = (0.5, 0.5, 0). Here k is in the reciprocal axes of the conventional cell."]}, "run_times": {"relaxation_and_ground_state": ["The learned potential PET-MAD, first guess at the structure, which DFT may not use (74 atoms): 57 s on 4 vCPUs (AMD EPYC).", "r²SCAN+rVV10 single point, 2 runs (74 atoms, spin-polarised): 14 s (12 k-points) and 14 s (18 k-points) on 16 vCPUs (AMD EPYC).", "r²SCAN+rVV10 relaxation, 4 runs (74 atoms): from 28 s (18 k-points, 2 steps) to 73 s (12 k-points, 18 steps) on 16 vCPUs (Intel Xeon), summing to 2.9 min.", "r²SCAN+rVV10 single point with band energies, 3 runs (74 atoms, 18 k-points): from 27 s (bands at 96 k-points) to 29 s (bands at 15 k-points) on 16 vCPUs, summing to 84 s.", "Together these used 80 vCPU-minutes."]}}